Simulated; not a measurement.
{"formula": "GaSnSe", "space_group": "R-3m", "property": "electric field gradients and quadrupole couplings", "method": {"name": "r²SCAN+rVV10", "program": "dft", "known_error": "In our tests on 74 crystals, 83 quadrupole couplings of various elements lay typically 10% from the measured ones, and within 25% four times in five, though small ones can be far off."}, "notes": ["The gradients are for atoms at rest. Vzz is the tensor's principal value of largest size. A coupling is the size of eQVzz/h, for the isotope's tabulated quadrupole moment Q (Stone, IAEA, INDC(NDS)-0833, 2021).", "Spin–orbit coupling is left out, which can move the gradients at and beside Sn. In our tests it moved some heavy elements' by next to nothing, and Bi's in Bi₂Se₃ by over half."], "caution": "Some of these results are doubtful; see the notes after them.", "structure": {"cell": {"a": 4.086, "c": 35.032}, "sites": [["Ga", "6c", 0, 0, 0.2603], ["Sn", "6c", 0, 0, 0.1856], ["Se", "6c", 0, 0, 0.3787]], "relaxed_in": "r²SCAN+rVV10", "starting_structure": "a guess, made by putting other elements into a structure that a learned potential had relaxed, and scaling its cell"}, "values": {"sites": {"Ga": {"Vzz_1e21_V_per_m2": -4.8, "asymmetry": 0.0, "Vzz_axis": "along c (towards a neighbouring Sn)", "isotope": "69Ga", "quadrupole_coupling_size_MHz": 19.9, "highest_NQR_line_MHz": 9.93}, "Sn": {"Vzz_1e21_V_per_m2": null}, "Se": {"Vzz_1e21_V_per_m2": -23.9, "asymmetry": 0.0}}}, "ground_state": {"method": "r²SCAN+rVV10", "program": "dft", "energy_above_hull_meV_per_atom": 189, "magnetic_order": "none"}, "notes_on_the_results": {"notes": ["In 10²¹ V/m², Vzz comes out as +0.63 (asymmetry 0.00) at Sn. That isn't given as a value, since it changes much with the k-points.", "By Löwdin's projections, Ga's p orbital along the axis of Vzz holds 0.65 electrons, and the two across it 0.52 each on average. These counts move charge from anions to cations, so they compare only between sites with like neighbours, and to about 0.03 electron. In our tests an imbalance of under 0.2 electron followed the gradient poorly.", "At Se, a coarser mesh of k-points may change the gradient by up to a quarter, or by 0.04 × 10²¹ V/m² where it is small.", "The remaining notes are on the crystal's structure and ground state.", "The crystal's relaxation moved far from the starting structure."]}, "run_times": {"this_property": ["r²SCAN+rVV10 single point with electric field gradients, 2 runs (6 atoms): 10 s (1,250 k-points) and 16 s (2,646 k-points) on 16 vCPUs (AMD EPYC).", "r²SCAN+rVV10 single point (6 atoms, 675 k-points): 22 s on 4 vCPUs (AMD EPYC).", "Together these used 8.4 vCPU-minutes."]}}